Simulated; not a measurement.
{"title": "H* + H* → H₂(g), with one atom from each of two neighbouring top atoms that aren't dimerised (SiH–H and SiH–H) on H-covered Si(001)-2×1, strained by +3.0% in its plane", "sort": "recombinative desorption", "process": "epitaxy on Si from the vapour, or its doping, pretreatment or contamination", "equation": "H* + H* → H₂(g)", "surface": "H-covered Si(001)-2×1, strained by +3.0% in its plane: rows of dimers, of which one in eight is opened into two units like those of the dihydride. Each dangling bond bears H. The site is two neighbouring top atoms that aren't dimerised (Si and Si), which each bear H. Each also has an outer H. In this step one atom leaves each of the two, so that they can dimerise. Both can instead leave one of them, which for H₂ on Si has a far lower barrier, so this needn't be the face's own. In the equation, * marks a group on the surface.", "series": [{"series": "recombinative desorption, as the strain changes (reaction: H* + H* → H₂(g); crystal: Si; face: (001)-2×1; cover of the other sites: H; with one atom from each of two neighbouring top atoms that aren't dimerised (SiH–H and SiH–H))", "what_changes": "the strain", "here": "strained by +3.0% in its plane"}, {"series": "recombinative desorption, as the site changes (reaction: H* + H* → H₂(g); crystal: Si; face: (001)-2×1; cover of the other sites: H; strain: strained by +3.0% in its plane)", "what_changes": "the site", "here": "with one atom from each of two neighbouring top atoms that aren't dimerised (SiH–H and SiH–H)"}, {"series": "recombinative desorption, as the reaction changes (crystal: Si; face: (001)-2×1; cover of the other sites: H; site: two neighbouring top atoms that aren't dimerised; strain: strained by +3.0% in its plane)", "what_changes": "the reaction", "here": "H* + H* → H₂(g), with one atom from each of two neighbouring top atoms that aren't dimerised (SiH–H and SiH–H)"}], "method": {"slab": "The slab has 7 atomic layers, and was built, before its strain, at the bulk's r²SCAN+rVV10 lattice constants. Its lowest two layers are held, as is the underside's ending of H. The top's reconstruction and cover were chosen, and weren't tested against others. For this record DFT relaxed all but the 64 held atoms of the slab's 162 (Si₁₁₂H₅₀), in a periodic cell of 15.84 by 15.84 Å at 90° (2.51 nm²) that is 25 Å high.", "dft": "Plane-wave PAW DFT in our DFT code, with a cutoff of 510 eV (around which the plane waves fade out), the single k-point (0.25, 0.25), Gaussian smearing of 0.02 eV and a dipole correction. Each gas is one molecule in a box, at the same cutoff. Structures were converged on r²SCAN+rVV10's own forces, to 0.03 eV/Å unless a doubt says otherwise, by our optimiser, in which a learned potential only chooses the next point. Each energy is then a single point with a search for lower electronic states, magnetic ones included. The values in HSE06-D3(BJ), rev-vdW-DF2, RPBE and ωB97M-V are such single points on r²SCAN+rVV10's structures, and not those methods' own minima or saddles. RPBE has no dispersion term, so can put a state that dispersion binds, as it does a large adsorbed molecule, far too high.", "search": "Paths were searched with the potential PET-MAD (PET-MAD-S 1.6, learned from r²SCAN without spin), with D3(BJ) added. From 1 choice of reacting atoms it relaxed 96 poses with the bonds half made, tried to climb from 3 of them to saddles, and drove the bonds from 10 other starts, and found 10 paths, repeats included. 3 of the lowest paths were then tried in DFT. The record gives one that runs downhill from the gas if there is one, and otherwise the lowest, preferring those without side reactions. Each saddle has a negative curvature in DFT, and was followed down on both sides. A lower path, or another reaction altogether, may exist.", "clusters": "A value “on a cluster” is the slab's in ωB97M-V, plus the named method's less ωB97M-V's on H16Si9, which is cut from each structure around the reacting atoms, with H on its 12 cut bonds. A gas is its own cluster. Those runs are our DFT code's, all-electron and scalar-relativistic, with the functionals in x2c-TZVPPall with added diffuse functions, and with no counterpoise correction. CCSD(T) is on restricted Hartree–Fock orbitals, with a frozen core and frozen natural orbitals, in x2c-TZVPPall, and MP2 adds the step to x2c-QZVPPall with diffuse functions, without extrapolating. Whatever the cluster leaves out, such as most of a molecule's binding by dispersion, stays the hybrid's. As a test of the cut, the change from r²SCAN+rVV10 to ωB97M-V in the reaction energy differs by 0.03 eV between cluster and slab, or 9% of that value.", "zero_point_terms": "They are harmonic, from the vibrations of 10 atoms at and around the reacting bonds, with all the others held. Each is for r²SCAN+rVV10's own states, and needn't suit a method whose value is between others."}, "known_errors": ["This sort of step missed our check against measurements. Against 6 measured barriers to the desorption of H₂ from Si, Ge and diamond, and of HCl and HBr from Ge, with zero-point terms added and the lowest of our mechanisms for each, r²SCAN+rVV10 was off by 0.33 eV on average (15% of their mean size), and too high in 4. On the same structures the error was 0.34 eV (15%) in HSE06-D3(BJ), 0.43 eV (19%) in rev-vdW-DF2, 0.49 eV (21%) in RPBE. Of 8 differences over 0.3 eV between those cases, r²SCAN+rVV10 had the right sign in 8, and was off by 0.63 eV (39%) on average. Most of the references rest on desorption peaks with an assumed prefactor, and are uncertain by about 15%. The largest misses, on diamond, are each for one mechanism. ", "In 94 random steps of this kind, a second search with two to four times the tries found a path more than 0.1 eV lower, or one with no barrier, in 6, where barriers averaged 1.0 eV. Six slower ones hadn't ended, and neither search can find a mechanism that wasn't among its routes.", "On our structures, mostly of non-metals, VASP's single points repeated 133 of r²SCAN+rVV10's barriers to 0.008 eV on average (1% of their mean size), and 159 reaction energies to 0.012 eV (1%). A finer k-mesh moved such values by under 0.01 eV on average (under 1%), and by 0.17 eV at most.", "Energies are electronic ones, extrapolated to no smearing, with no zero-point, thermal or entropy terms and no spin–orbit coupling. They hold for this slab and coverage, and the slab's size wasn't varied for this case."], "reacting_bonds": {"site_and_mechanism": "the two groups join and leave", "bonds_to_form": ["H161–H162"], "bonds_to_break": ["Si11–H161", "Si12–H162"], "pairs_that_the_search_drew_together": ["Si11–Si12"]}, "outcome": "One saddle was found on the path.", "values": [{"quantity": "barrier", "definition": "The energy of the saddle less that of the surface before the step.", "eV": {"r²SCAN+rVV10": 2.69, "CCSD(T) on a cluster": null, "HSE06-D3(BJ)": 2.68, "rev-vdW-DF2": 2.62, "RPBE": 2.59, "ωB97M-V": 3.11}, "agreement": "The slab's 4 methods with dispersion span 0.49 eV, or 18% of r²SCAN+rVV10's value.", "zero_point_term_to_add_eV": {"r²SCAN+rVV10": -0.16}}, {"quantity": "reverse barrier", "definition": "The energy of the saddle less that of the path's end.", "eV": {"r²SCAN+rVV10": 2.43, "CCSD(T) on a cluster": null, "HSE06-D3(BJ)": 2.43, "rev-vdW-DF2": 2.42, "RPBE": 2.6, "ωB97M-V": 2.74}, "agreement": "The slab's 4 methods with dispersion span 0.32 eV, or 13% of r²SCAN+rVV10's value.", "zero_point_term_to_add_eV": {"r²SCAN+rVV10": -0.05}}, {"quantity": "reaction energy", "definition": "The energy of the products apart less that of the surface before the step. It's negative where the step releases energy. The surface after was relaxed from this path's end, and may not be in its lowest form.", "eV": {"r²SCAN+rVV10": 0.27, "CCSD(T) on a cluster": 0.34, "HSE06-D3(BJ)": 0.28, "rev-vdW-DF2": 0.22, "RPBE": 0.0, "ωB97M-V": 0.39}, "agreement": "The slab's 4 methods with dispersion agree on the sign, and span 0.17 eV, or 63% of r²SCAN+rVV10's value.", "zero_point_term_to_add_eV": {"r²SCAN+rVV10": -0.14}}, {"quantity": "reaction energy before anything leaves", "definition": "The energy of the path's end less that of the surface before the step.", "eV": {"r²SCAN+rVV10": 0.26, "CCSD(T) on a cluster": 0.31, "HSE06-D3(BJ)": 0.25, "rev-vdW-DF2": 0.2, "RPBE": -0.01, "ωB97M-V": 0.37}, "agreement": "The slab's 4 methods with dispersion agree on the sign, and span 0.17 eV, or 65% of r²SCAN+rVV10's value.", "zero_point_term_to_add_eV": {"r²SCAN+rVV10": -0.11}}, {"quantity": "desorption energy of what leaves", "definition": "The energy of the products apart less that of the path's end. It includes the surface's relaxation afterwards, and no barrier to it was searched for.", "eV": {"r²SCAN+rVV10": 0.01, "CCSD(T) on a cluster": 0.02, "HSE06-D3(BJ)": 0.03, "rev-vdW-DF2": 0.03, "RPBE": 0.0, "ωB97M-V": 0.02}, "agreement": "The slab's 4 methods with dispersion agree on the sign, and span 0.02 eV.", "zero_point_term_to_add_eV": {"r²SCAN+rVV10": -0.04}}], "rate_constants": {"about": "log₁₀ of rates in s⁻¹ over one saddle at one site, by harmonic transition-state theory. Each takes its method's energies, and r²SCAN+rVV10's quantum vibrations of the atoms that the zero-point terms cover, with those under 50 cm⁻¹ raised to that. The spread is that of the methods with dispersion. It isn't the whole error, since tunnelling, other paths, anharmonic motion and the other atoms' entropy are left out. None is given where a barrier is too low for the theory, or from a molecule that the method binds by under 3kT. They haven't been checked against measurements, and aren't rates of growth or etching.", "tables": [{"of": "From the surface before the step over the saddle.", "rates": [{"celsius": 400, "log10_per_second": {"r²SCAN+rVV10": -4.5, "HSE06-D3(BJ)": -4.4, "rev-vdW-DF2": -3.9, "RPBE": -3.7, "ωB97M-V": -7.6}, "spread_in_decades": 3.7}, {"celsius": 600, "log10_per_second": {"r²SCAN+rVV10": 0.1, "HSE06-D3(BJ)": 0.2, "rev-vdW-DF2": 0.5, "RPBE": 0.7, "ωB97M-V": -2.3}, "spread_in_decades": 2.8}, {"celsius": 800, "log10_per_second": {"r²SCAN+rVV10": 3.0, "HSE06-D3(BJ)": 3.0, "rev-vdW-DF2": 3.3, "RPBE": 3.5, "ωB97M-V": 1.0}, "spread_in_decades": 2.3}, {"celsius": 1000, "log10_per_second": {"r²SCAN+rVV10": 5.0, "HSE06-D3(BJ)": 5.0, "rev-vdW-DF2": 5.2, "RPBE": 5.4, "ωB97M-V": 3.3}, "spread_in_decades": 1.9}]}]}, "notes": ["CCSD(T) on a cluster gave no energy for the saddle. A closed shell or a doublet on the cluster can't stand for the slab's spin."], "states": {"about": "All of these are r²SCAN+rVV10's, unless a key names another method. An atom's number is its place in the cell, and a bonded neighbour is any atom within about 1.3 times the sum of the covalent radii, which at a saddle can be a mere contact. Energies count from the surface before the step, with any arriving gas far away. An imaginary wavenumber is from DFT's curvature along a direction that the optimiser's model gave, so its size is a lower limit. Stiff vibrations are the harmonic ones above 1300 cm⁻¹, of the atoms around the reacting bonds alone. Bader's charges are left out where their basins were doubtful, and on a slab with covalent bonds between like atoms, where their signs can mislead. Löwdin's are on another scale, and are too positive by the electrons that their orbitals miss, as their mean shows. Atoms' moments are Hirshfeld's. A slab's gap and edges are those of the whole thin slab at its k-points, surface states and underside included, so they aren't the material's own. Those points omit Γ, so they can overstate even the slab's gap, and serve only to compare states. Where a molecule has no bound empty level, its LUMO is a state of its box. The dipole is the whole cell's, and is positive where its positive end is on top.", "in_order": [{"state": "the surface before the step", "is": "a minimum", "energy_eV": 0.0, "lengths_Å": {"H161–H162": 2.26, "Si11–H161": 1.49, "Si12–H162": 1.49, "Si11–Si12": 4.16}, "stiff_vibrations_per_cm": [2152, 2153, 2188, 2205], "bonded_neighbours_Å": {"Si11": "H161 1.49, H145 1.49, Si27 2.38, Si23 2.38", "Si12": "H162 1.49, H146 1.49, Si24 2.38, Si28 2.38", "H161": "Si11 1.49", "H162": "Si12 1.49"}, "loewdin_charges_e": {"Si11": 0.26, "Si12": 0.26, "H161": -0.06, "H162": -0.06, "mean of all atoms": 0.04}, "gap_eV": {"r²SCAN+rVV10": 1.66, "HSE06-D3(BJ)": 2.11}, "band_edges_from_the_vacuum_eV": {"r²SCAN+rVV10": {"highest_filled": -5.43, "lowest_empty": -3.77}, "HSE06-D3(BJ)": {"highest_filled": -5.68, "lowest_empty": -3.57}}, "dipole_e_Å": 0.14}, {"state": "the path's start", "is": "a minimum", "energy_eV": 0.0, "lengths_Å": {"H161–H162": 2.24, "Si11–H161": 1.49, "Si12–H162": 1.49, "Si11–Si12": 4.16}}, {"state": "the saddle", "is": "a saddle", "energy_eV": 2.69, "lengths_Å": {"H161–H162": 0.77, "Si11–H161": 2.5, "Si12–H162": 2.5, "Si11–Si12": 4.29}, "angles_deg": {"Si11–H161–H162": 134, "Si12–H162–H161": 136}, "imaginary_wavenumber_per_cm": 433, "stiff_vibrations_per_cm": [2116, 2119, 3721], "bonded_neighbours_Å": {"Si11": "H145 1.50, Si23 2.36, Si27 2.36", "Si12": "H146 1.50, Si24 2.36, Si28 2.36", "H161": "H162 0.77", "H162": "H161 0.77"}, "loewdin_charges_e": {"Si11": 0.13, "Si12": 0.13, "H161": 0.02, "H162": 0.02, "mean of all atoms": 0.04}, "moments_muB": {"cell": 0.0, "Si11": 0.55, "Si12": -0.55}, "gap_eV": {"r²SCAN+rVV10": 1.27, "HSE06-D3(BJ)": 1.64}, "dipole_e_Å": 0.14}, {"state": "the path's end", "is": "a minimum", "energy_eV": 0.26, "lengths_Å": {"H161–H162": 0.74, "Si11–H161": 4.07, "Si12–H162": 4.0, "Si11–Si12": 2.43}, "stiff_vibrations_per_cm": [2156, 2162, 4420], "bonded_neighbours_Å": {"Si11": "H145 1.49, Si23 2.39, Si27 2.39, Si12 2.43", "Si12": "H146 1.49, Si24 2.39, Si28 2.39, Si11 2.43", "H161": "H162 0.74", "H162": "H161 0.74"}, "loewdin_charges_e": {"Si11": 0.15, "Si12": 0.15, "H161": 0.04, "H162": 0.04, "mean of all atoms": 0.04}, "gap_eV": {"r²SCAN+rVV10": 1.64, "HSE06-D3(BJ)": 2.09}, "dipole_e_Å": 0.15}, {"state": "the surface after the step", "is": "a minimum", "lengths_Å": {"Si11–Si12": 2.42}, "stiff_vibrations_per_cm": [2149, 2157], "bonded_neighbours_Å": {"Si11": "H145 1.49, Si23 2.39, Si27 2.39, Si12 2.42", "Si12": "H146 1.49, Si24 2.39, Si28 2.39, Si11 2.42"}, "loewdin_charges_e": {"Si11": 0.15, "Si12": 0.15, "mean of all atoms": 0.04}, "gap_eV": {"r²SCAN+rVV10": 1.64, "HSE06-D3(BJ)": 2.09}, "band_edges_from_the_vacuum_eV": {"r²SCAN+rVV10": {"highest_filled": -5.43, "lowest_empty": -3.79}, "HSE06-D3(BJ)": {"highest_filled": -5.67, "lowest_empty": -3.58}}, "dipole_e_Å": 0.14}, {"state": "the leaving gas", "is": "a molecule of H₂", "lengths_Å": {"H161–H162": 0.74}, "stiff_vibrations_per_cm": [4430], "bonded_neighbours_Å": {"H161": "H162 0.74", "H162": "H161 0.74"}, "loewdin_charges_e": {"H161": 0.04, "H162": 0.04, "mean of all atoms": 0.04}, "homo_lumo_gap_eV": {"r²SCAN+rVV10": 10.91, "HSE06-D3(BJ)": 11.49}}]}, "structures": {"about": "Positions in Å of the reacting groups and the atoms that hold them, with the vacuum along +z. The slab is periodic in its plane, so two bonded atoms may be printed a cell apart. The minima and saddles are r²SCAN+rVV10's.", "the path's start": "Si11 7.82 7.92 14.90; Si12 11.98 7.92 14.90; Si23 7.99 5.93 13.60; Si24 11.81 5.93 13.60; Si27 7.99 9.90 13.60; Si28 11.81 9.91 13.60; H145 6.44 7.92 15.49; H146 13.36 7.92 15.48; H161 8.78 7.92 16.03; H162 11.02 7.92 16.04", "the saddle": "Si11 7.76 7.92 14.83; Si12 12.05 7.92 14.83; Si23 7.99 5.92 13.60; Si24 11.81 5.92 13.60; Si27 7.99 9.92 13.60; Si28 11.81 9.92 13.60; H145 6.40 7.92 15.46; H146 13.42 7.92 15.44; H161 9.52 7.89 16.61; H162 10.29 7.89 16.60", "the path's end": "Si11 8.68 7.92 14.78; Si12 11.11 7.92 14.78; Si23 8.05 5.94 13.60; Si24 11.75 5.94 13.60; Si27 8.05 9.90 13.60; Si28 11.75 9.90 13.60; H145 8.17 7.92 16.18; H146 11.63 7.92 16.18; H161 9.54 7.77 18.76; H162 10.27 7.77 18.69"}, "run_times": ["relaxations with the learned potential PET-MAD and D3(BJ) (162 atoms): 37 s on 8 vCPUs (Intel Xeon).", "search for the step's paths with the learned potential PET-MAD and D3(BJ) (162 atoms): 923 s on 16 vCPUs (AMD EPYC).", "r²SCAN+rVV10 relaxation in our DFT code, with the learned potential PET-MAD choosing the steps, 2 runs (160 to 162 atoms): 69 to 87 s each on 16 vCPUs (AMD EPYC, Intel Xeon).", "r²SCAN+rVV10 single point in our DFT code, with a search for lower electronic states, 6 runs (160 to 162 atoms): 151 to 421 s each on 16 vCPUs (AMD EPYC, Intel Xeon).", "r²SCAN+rVV10 search for saddles and their ends in our DFT code, with the learned potential PET-MAD choosing the steps (162 atoms): 3,279 s on 16 vCPUs (AMD EPYC).", "r²SCAN+rVV10 relaxation of a molecule in our DFT code, with the learned potential PET-MAD choosing the steps (2 atoms): 24 s on 8 vCPUs (AMD EPYC).", "r²SCAN+rVV10 single point of a molecule in our DFT code, with a search for lower electronic states (2 atoms): 32 s on 8 vCPUs (Intel Xeon).", "rev-vdW-DF2 single point of a molecule in our DFT code, with a search for lower electronic states (2 atoms): 19 s on 8 vCPUs (Intel Xeon).", "RPBE single point of a molecule in our DFT code, with a search for lower electronic states (2 atoms): 21 s on 8 vCPUs (Intel Xeon).", "HSE06-D3(BJ) single point of a molecule in our DFT code, with a search for lower electronic states (2 atoms): 15 s on 8 vCPUs (Intel Xeon).", "ωB97M-V single point of a molecule in our DFT code, with a search for lower electronic states (2 atoms): 71 s on 8 vCPUs (Intel Xeon).", "rev-vdW-DF2 single point in our DFT code, with a search for lower electronic states (162 atoms): 88 s on 16 vCPUs (AMD EPYC).", "RPBE single point in our DFT code, with a search for lower electronic states (162 atoms): 84 s on 16 vCPUs (AMD EPYC).", "HSE06-D3(BJ) single point in our DFT code, with a search for lower electronic states (162 atoms): 21 s on one H200.", "ωB97M-V single point in our DFT code, with a search for lower electronic states (162 atoms): 63 s on one H200.", "rev-vdW-DF2 single points on 3 structures in our DFT code, with a search for lower electronic states (162 atoms): 366 s on 16 vCPUs (AMD EPYC).", "RPBE single points on 3 structures in our DFT code, with a search for lower electronic states (162 atoms): 287 s on 16 vCPUs (AMD EPYC).", "HSE06-D3(BJ) single points on 3 structures in our DFT code, with a search for lower electronic states (162 atoms): 65 s on one H200.", "ωB97M-V single points on 3 structures in our DFT code, with a search for lower electronic states (162 atoms): 208 s on one H200.", "r²SCAN+rVV10 force constants by finite differences in our DFT code, 4 runs (160 to 162 atoms): 806 to 3,493 s each on 16 vCPUs (AMD EPYC, Intel Xeon).", "r²SCAN+rVV10 force constants by finite differences in our DFT code (2 atoms): 59 s on 8 vCPUs (Intel Xeon).", "single points of a molecule or a capped cluster in HSE06-D3(BJ), ωB97M-V, r²SCAN+rVV10, in a triple-zeta basis, in our DFT code, 4 runs (2 to 25 atoms): 8 to 51 s each on 8 vCPUs (AMD EPYC).", "CCSD(T) of a molecule or a capped cluster in a triple-zeta basis, with MP2 in a quadruple-zeta one, in our DFT code, 3 runs (23 to 25 atoms): 62 to 161 s each on 32 vCPUs (AMD EPYC).", "CCSD(T) of a molecule or a capped cluster in a triple-zeta basis, with MP2 in a quadruple-zeta one, in our DFT code (2 atoms): 8 s on 8 vCPUs (AMD EPYC)."]}